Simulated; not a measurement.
{"formula": "Rh2PdSn", "space_group": "P4/mmm", "property": "Bader charges", "method": {"name": "r²SCAN, with Bader's analysis of the density", "program": "our DFT code", "known_error": "In our tests on over 100 crystals, our DFT code's and VASP's mean charges of an element differed by 0.01 e in the median, and by about 0.3 e at most, in perchlorates, where our DFT code's match a calculation with all the electrons."}, "notes": ["A Bader charge is not an oxidation state: in a salt it's usually smaller, and in an alloy it also counts how the atoms share the space.", "Our own script averages the atoms' charges, and gives any maximum of the density on a bond between two like atoms of a non-metal or metalloid to those atoms.", "Electrons between the atoms, as in an electride, count as an atom's unless the density has a maximum there.", "The values leave out spin–orbit coupling."], "values": {"mean_charges_e": {"Rh": -0.31, "Pd": -0.27, "Sn": 0.89}, "mean_basin_volumes_Å3": {"Rh": 15.8, "Pd": 15.3, "Sn": 14.5}}, "structure": {"cell": {"a": 4.039, "c": 3.773}, "sites": [["Rh", "2e", 0, 0.5, 0.5], ["Pd", "1a", 0, 0, 0], ["Sn", "1c", 0.5, 0.5, 0]], "relaxed_in": "r²SCAN", "starting_structure": "a calculated one from the Alexandria database"}, "ground_state": {"method": "r²SCAN", "program": "our DFT code", "energy_above_hull_meV_per_atom": 78, "magnetic_order": "none"}, "run_times": {"this_property": ["Our DFT code, r²SCAN single point with Bader charges (4 atoms, 3,528 k-points): 27 s on 4 vCPUs (Intel Xeon)."]}}